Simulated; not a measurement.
{"formula": "Sr2CoSbO6", "space_group": "I4/mmm", "property": "band gap", "method": {"name": "HSE06, without phonons or spin–orbit coupling, but for the values that name the coupling", "program": "dft", "known_error": "In our tests on 44 magnetic insulators of 3d metals, HSE06 missed the measured gap, mostly an edge of absorption, by 0.7 eV on average, and was usually too wide."}, "notes": ["Whether the gap is direct is judged in the zone of the magnetic cell, which is twice as large as the crystal's primitive cell and folds its bands.", "Excitations within a partly filled d shell can absorb light far below this gap.", "That is with the moments along c, and is only an estimate, since a magnet's band edges may be other states in the two methods.", "The remaining notes are on the crystal's structure and ground state.", "r²SCAN+U can choose the wrong magnetic order, or give one to a crystal that really has none.", "With a U, an order of the d orbitals can distort a crystal far more than it really does."], "caution": "The crystal's structure or ground state is in some doubt; see the notes after the results.", "values": {"band_gap_eV": 2.79, "gap_type": "indirect", "least_direct_gap_eV": 2.92, "band_gap_with_spin_orbit_eV": 2.77, "sizes_of_the_largest_moments_within_atomic_spheres_μB": {"Co": 3.06, "O": 0.13}}, "structure": {"cell": {"a": 5.66, "c": 7.743}, "sites": [["Sr", "4d", 0, 0.5, 0.25], ["Co", "2a", 0, 0, 0], ["Sb", "2b", 0, 0, 0.5], ["O", "4e", 0, 0, 0.2435], ["O", "8h", 0.2551, 0.2551, 0]], "relaxed_in": "r²SCAN+U (U = 2.3 eV on Co)", "starting_structure": "a calculated one from the Open Quantum Materials Database"}, "ground_state": {"method": "r²SCAN+U", "program": "dft", "energy_above_hull_meV_per_atom": 12, "band_gap_eV": 1.57, "band_gap_with_spin_orbit_eV": 1.55, "magnetic_order": "antiferromagnetic", "kind_of_order_is_decided_in_this_method": false}, "notes_on_the_results": {"notes": ["The gap with spin–orbit coupling is HSE06's, less the 0.02 eV that the coupling takes from the gap in r²SCAN+U on this structure.", "The remaining notes are on the crystal's structure and ground state.", "The crystal's relaxation began in space group Fm-3m with 10 atoms in the primitive cell, and didn't keep that symmetry.", "Another structure of this formula, one from the Materials Project in space group C2/m, lies 7 meV per atom below the crystal."]}, "run_times": {"this_property": ["HSE06 single point with band energies (20 atoms, 32 k-points, bands at 2 k-points, spin-polarised): 38 s on 16 vCPUs (AMD EPYC)."]}}